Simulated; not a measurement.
{"series": "Scattering at Al(111), with roughness on the atoms' scale", "what_changes": "the roughness", "about": "These values are gathered from the members' own records, and the series may have further members that aren't given here. A pair of members is compared in the methods that have both. The methods disagree on it if two put it in opposite orders, each by more than any stated margin, and it's otherwise too close to tell if one is within that margin. Signs are counted likewise. A percentage is null where the mean size is within the margin. Agreement between methods doesn't show that they're right.", "quantities": [{"quantity": "drift_lost", "methods_and_checks": ["Plane-wave PAW DFT in the DFT code gave the probabilities with which the face reflects each Bloch state at the Fermi level of a half-infinite crystal into each other one. Boltzmann's equation then gave what that costs a current along the face, with the crystal's own band velocities and one mean free path for all states. Nothing is fitted. Structures were relaxed in r²SCAN (with rVV10 under a sheet), in cells about 1 nm wide, but for steps and ordered layers. A learned potential first relaxed any defects and roughness, and annealed or melted any cover that was laid at random, which may have ordered. All methods share those structures. Faces and their endings were chosen by their geometry, and not by their energies. drift_lost is 0 for a face that keeps every electron's velocity along it, and 1 for a diffuse one, and it passes 1 where electrons are turned back. One minus it is the specularity that gives a thick film the same resistivity under Fuchs' boundary condition on this crystal's own Fermi surface. That isn't the one that the free-electron formula would fit, nor the share that keeps its wavevector. The added resistivity times the thickness is for one such face on a film that is much thicker than the mean free path, and doesn't depend on that path. Both are means over the current's directions in the face, unless one is named. A point defect's cross-section is the rise in drift_lost over the flat bare face's, times the area for each defect. The atoms are frozen. Left out are roughness on scales beyond the cell, any conduction by surface states or by a covering layer itself, collisions while an electron lingers at the face, and a thin film's own quantised bands. This method missed its lab check. The main method differed from 14 measured rises in resistivity of thin single-crystal films, of 6 elemental metals, by a factor of 1.8 on average (all too low), with a guessed roughness or cover and the other face diffuse. In the one magnet it was over fourfold too low. It differed from 12 measured effects of covering or roughening a face by a factor of 2.0 on average, and on differences between one metal's covers did hardly better than predicting none. Nearly all of those measurements are from one laboratory. No compound has a firm check. Earlier calculations of scattering at faces missed too. For adsorbates in eight small cells, a cutoff of 570 eV, a thicker slab and a denser self-consistent mesh each moved drift_lost by at most 1.5%, four times the summed k-points by at most 3% (but one bare face's by 7%), and a deeper and finer relaxation by at most 6%. Cells 1.5 times as wide moved it by at most 3% for four rough faces and by +13% for an oxidised one, and raised four lone adsorbates' cross-sections by 0 to 23%. A smearing of 0.2 eV can itself change a face's reflections. Quantum wave packets, in tight-binding models fitted to DFT, were run on wide unrelaxed films 4 to 10 nm thick, with a lifetime of 15 fs. Their rise over the bulk's resistivity was the following multiple of this model's for the same finite film: 1.07 to 1.4 for rough Cu(111) and Cu(100), 1.4 to 1.6 for rough Rh(111), 1.6 to 2.4 for rough Mo(100), 0.8 to 0.9 for flat Cu(111), 1.2 to 1.3 for flat Rh(111), and 1.6 to 1.9 for flat Mo(100). On flat Cu(100) they gave a rise of 2 to 4%, where this model gives under 0.5%."], "members": [{"member": "flat and bare", "r²SCAN": 0.476, "PBEsol": 0.49, "LAK": 0.478}, {"member": "a quarter of a further layer, on random sites", "note": "A whole layer of the conductor is 2.31 Å thick.", "r²SCAN": 0.763, "PBEsol": 0.764, "LAK": 0.775}, {"member": "half of a further layer, on random sites", "note": "A whole layer of the conductor is 2.31 Å thick.", "r²SCAN": 0.928, "PBEsol": 0.911, "LAK": 0.937}, {"member": "three quarters of a further layer, on random sites", "note": "A whole layer of the conductor is 2.31 Å thick.", "r²SCAN": 0.889, "PBEsol": 0.878, "LAK": 0.898}, {"member": "about half of a further layer, on the sites nearest to one point", "note": "It has one in each 111 Å². A whole layer of the conductor is 2.31 Å thick.", "r²SCAN": 0.938, "PBEsol": 0.924, "LAK": 0.947}, {"member": "about one further layer's atoms, heaped two layers high about one point", "note": "It has one in each 111 Å². A whole layer of the conductor is 2.31 Å thick.", "r²SCAN": 1.002, "PBEsol": 0.998, "LAK": 1.004}, {"member": "half of a further layer, as a strip between two straight steps", "note": "A whole layer of the conductor is 2.31 Å thick. Its steps are about 14.7 Å apart.", "r²SCAN": 0.634, "PBEsol": 0.623, "LAK": 0.649}], "agreement": {"margin": 0.02, "all methods": {"on_each_member's_sign": {"agree": 7, "disagree": 0}, "on_each_pair's_order": {"agree": 20, "disagree": 0, "too_close_to_tell": 1}}, "PBEsol against r²SCAN": {"on_each_member's_sign": {"agree": 7, "disagree": 0}, "on_each_pair's_order": {"agree": 20, "disagree": 0, "too_close_to_tell": 1}, "mean_difference": -0.006, "mean_absolute_difference_as_percent_of_the_mean_size": 1.3, "mean_absolute_difference_in_changes_between_members_as_percent_of_their_mean_size": 5.5}, "LAK against r²SCAN": {"on_each_member's_sign": {"agree": 7, "disagree": 0}, "on_each_pair's_order": {"agree": 20, "disagree": 0, "too_close_to_tell": 1}, "mean_difference": 0.00829, "mean_absolute_difference_as_percent_of_the_mean_size": 1.0, "mean_absolute_difference_in_changes_between_members_as_percent_of_their_mean_size": 2.5}}}]}